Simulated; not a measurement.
{"formula": "GaN", "space_group": "F-43m", "property": "a calculation that gave no result", "of": {"calculation": "a search for hops corrected by DFT", "settings": {"ion": "Ga", "by": "interstitial", "directions": 1}}, "method": {"name": "a search for hops corrected by DFT, for the crystal as relaxed in r²SCAN", "program": "UPET 0.3.1, and the DFT code"}, "notes": ["The remaining notes are on the crystal's structure and ground state.", "The gap in r²SCAN is typically 20 to 30% too narrow, by our tests."], "structure": {"cell": {"a": 4.498}, "sites": [["Ga", "4a", 0, 0, 0], ["N", "4c", 0.25, 0.25, 0.25]], "relaxed_in": "r²SCAN", "starting_structure": "a calculated one from the Open Quantum Materials Database"}, "ground_state": {"method": "r²SCAN", "program": "dft", "energy_above_hull_meV_per_atom": 7, "magnetic_order": "none"}, "notes_on_the_results": {"notes": ["No barrier is given for interstitial Ga, since DFT didn't settle the saddle in 10 steps from the learned potential's structure. The search ran in the learned potential PET-MAD, in a supercell of 54 atoms that repeats every 9.5 Å, with the crystal's lattice held. The interstitial is made by adding Ga³⁺, against a uniform background charge. A real interstitial may take a lower charge than that. As the potential relaxes it, without DFT, the interstitial is at (0.50, 0.50, 0.50), with 4 N at 1.91 Å and 6 Ga at 2.48 Å. Energies are counted from the interstitial's lowest form, and the potential's values, with the same correction for the cell's size, are in brackets. Those values, all of the potential's other figures below and the lengths of the hops come from structures that the potential relaxed and DFT didn't. The hops calculated in r²SCAN are one in which 2 atoms move together, by 2.25 and 2.25 Å, with its saddle at 1.86 eV (1.86); one of 3.18 Å along ⟨110⟩, at 2.01 eV (2.02); another in which 2 atoms move together, by 2.25 and 2.25 Å, at 2.33 eV (2.05). DFT's steps broke off before they had settled the saddle at 2.33 eV, so that energy is only the last step's, and is no result. For the lowest interstitial, DFT's energy is that of a structure which the potential relaxed and DFT didn't. The potential's own energies, on structures that it relaxed and DFT didn't, give 1.86 eV. Taken as they stand, DFT's give a path in all three directions at 1.86 eV, which includes −0.24 eV for the cell's size, from structures that the potential relaxed and DFT didn't. That figure comes from a run that broke down, so it is no result. In the supercell the potential has 2.10 eV for the saddle that limits its own easiest path, and on the same structures, with no atom moved, a second potential, PET-OMat, has 0.95 eV.", "The remaining notes are on the crystal's structure and ground state.", "The crystal lies 7 meV per atom above another structure of this formula, one from the Materials Project in space group P6_3mc."]}, "run_times": {"this_calculation": ["The learned potential PET-MAD, relaxations and nudged elastic bands for an interstitial's hops, then single points of the smaller cell in PET-OMat (55 atoms, at least 3 paths, minima and saddles relaxed again with 325 atoms): 2.6 min on 16 vCPUs (AMD EPYC).", "The learned potential PET-MAD, finite-difference Hessian to precondition DFT's steps, 4 runs (55 atoms): 38 to 55 s each on 4 vCPUs (AMD EPYC), summing to 3.1 min.", "r²SCAN single point, 18 runs (55 atoms, 1 k-point, charged cell): 8 to 13 s each on 4 vCPUs (AMD EPYC), summing to 3.1 min.", "Together these used 67 vCPU-minutes."]}}